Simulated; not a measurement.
{"formula": "Sr2Ag4Ga3Al", "space_group": "P-4m2", "property": "optical response and colour of a metal", "method": {"name": "r²SCAN", "program": "dft", "known_error": "In our tests on 21 metals, its reflectance near 633 nm missed the measured one by 4 percentage points in the median, but by 19 to 28 in copper, TiN and AuAl₂, and in an earlier test by 38 in VN."}, "notes": ["The spectrum is that of independent particles, without local fields or spin–orbit coupling. The free electrons' damping isn't calculated, but taken as 0.1 eV. The transitions between bands are smeared by 0.1 eV, and their lifetimes, which would smooth peaks and dips, are left out.", "A reflectance is a flat surface's at normal incidence, and the colour is that of its mirror reflection in daylight. They and ε are means over polarisations. The film is free-standing and has that mean ε, and the sunlight is AM1.5G. The sphere is far smaller than the wavelength, and a value for a range is a mean over photon energy.", "r²SCAN puts the filled d bands of Ag too high, so any transitions from them begin too low, in a true metal by some tenths of an eV.", "The lowest plasmon is taken as the first energy at which ε₁ rises through zero with an ε₂ under 2, or under 5 if that zero is sharp. The strongest peak of energy loss can lie far higher. Over 8 eV ε₁ often grazes zero, so the plasmon can be many eV wide, and another zero could have counted. Its energy hasn't been tested against measurement."], "structure": {"cell": {"a": 4.46, "c": 10.965}, "sites": [["Sr", "2g", 0, 0.5, 0.248], ["Ag", "1a", 0, 0, 0], ["Ag", "1b", 0.5, 0.5, 0], ["Ag", "2g", 0, 0.5, 0.6322], ["Ga", "1c", 0.5, 0.5, 0.5], ["Ga", "2g", 0, 0.5, 0.8725], ["Al", "1d", 0, 0, 0.5]], "relaxed_in": "r²SCAN", "starting_structure": "a calculated one from the Alexandria database"}, "values": {"unscreened_plasma_energy_of_free_electrons_eV": 5.17, "least_unscreened_plasma_energy_over_polarisations_eV": 3.43, "polarisation_of_plasmon_and_onset": "across c", "lowest_plasmon_eV": 10.16, "interband_onset_eV": null, "reflectance_percent": {"450 nm": 65, "550 nm": 73, "633 nm": 75, "650 nm": 75}, "permittivity_at_633_nm": {"ε1": -16, "ε2": 13}, "interband_ε2": {"0.5 eV": 89, "0.75 eV": 38, "1 eV": 27, "1.25 eV": 22, "1.5 eV": 24, "2 eV": 12, "3 eV": 4.1, "5 eV": 4.5}, "plasmonic_quality_−ε1/ε2_at_633_nm": 1.2, "colour_CIELAB": {"L*": 89, "a*": -2, "b*": 7, "C*": 7}, "sunlight_absorbed_by_an_opaque_piece_percent": 27, "daylight_through_a_10_nm_film_percent": 35, "width_of_hyperbolic_range_eV": 0.0, "absorption_of_a_small_sphere_in_water_um2_per_um3": {"400 to 700 nm": 31, "700 to 1350 nm": 4.2}, "mean_interband_ε2_from_800_to_2500_nm": 34}, "ground_state": {"method": "r²SCAN", "program": "dft", "energy_above_hull_meV_per_atom": 57, "magnetic_order": "none"}, "notes_on_the_results": {"notes": ["The free electrons' plasma energy is 5.17 eV (5.8 across c and 3.4 along c). The plasmon is given for light polarised across c, where the crystal conducts best. With the transitions between bands, the lowest plasmon lies at 10.16 eV, where that polarisation's ε₁ rises through zero and ε₂, with the free electrons' part, is 1.3.", "Up to 8 eV, the mean ε₂ of the transitions between bands has a local peak of 6.1 at 4.2 eV. For light polarised across c, the ε₂ of the transitions between bands is already over 1 at 0.3 eV, the lowest energy that is looked at, so no onset is given. A clear window, in which it stays under 1 just above the plasmon, is looked for only where the plasmon lies under 5 eV.", "Between 0.5 and 5 eV, a small sphere of it in water absorbs with its most prominent peak at 3.01 eV, where its cross-section for each volume is 74 μm² per μm³ and ε is −2.5 + 3.1i for the polarisation that absorbs most. The sphere's plasmon needs ε₁ near −3.5 and a small ε₂.", "From 3.56 eV to 4.15 eV, ε₁ is negative for one polarisation and positive for another. But to count as hyperbolic it has to be larger in size than ε₂ in both, and no such range is 0.05 eV wide. Within that stretch it comes nearest at 3.80 eV, where ε is −2.0 + 4.8i across c and 1.7 + 5.8i along c."]}, "run_times": {"this_property": ["r²SCAN single point with independent-particle optics (10 atoms, 294 k-points, 147-point k-mesh for the optics, 145 bands, k·p interpolation between the k-points): 92 s on 4 vCPUs (AMD EPYC)."]}}